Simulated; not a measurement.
{"formula": "Ra2CdAs2", "space_group": "Cmc2_1", "property": "relaxed structure and formation energy", "method": {"name": "r²SCAN+rVV10", "program": "dft", "known_error": "On compounds with a large volume per atom in our tests, it missed measured formation enthalpies by 0.06 eV per atom and volumes by 1.7% on average."}, "notes": ["A learned potential took the relaxation's first steps, and DFT finished it. No distortion of lower symmetry was looked for, except any that an order of spins or orbitals brings, so the crystal may be unstable against one.", "The values with spin–orbit coupling rest on a further run, with no atom moved. All the others leave it out.", "The hull is built from a list of measured and predicted phases of these elements, in the same method. Most of those were relaxed by a learned potential and then loosely by DFT, which in a few left the potential's cell as it was.", "A label such as Ra1 counts that element's sites, in the structure's order.", "The formation energy is relative to bcc Ra, hcp Cd and grey As.", "Nearly all the compounds of Ra from which the hull is built are copies of like elements' compounds, so a missing competing phase is likelier than usual.", "Radium has no stable isotope, so this crystal is radioactive."], "caution": "Some of these results are doubtful; see the notes after them.", "structure": {"cell": {"a": 4.677, "b": 17.753, "c": 8.344}, "sites": [["Ra", "4a", 0, 0.0402, 0], ["Ra", "4a", 0, 0.2043, 0.3337], ["Cd", "4a", 0, 0.4064, 0.1445], ["As", "4a", 0, 0.169, 0.7199], ["As", "4a", 0, 0.441, 0.8028]], "relaxed_in": "r²SCAN+rVV10", "before_relaxation": {"source": "a guess, made by putting other elements into another crystal's structure, with its cell estimated from like compounds, by learned potentials and a fit to DFT's volumes", "space_group": "Cmc2_1", "cell": {"a": 4.695, "b": 17.653, "c": 8.648}, "sites": [["Ra", "4a", 0, 0.0487, 0], ["Ra", "4a", 0, 0.2075, 0.335], ["Cd", "4a", 0, 0.4106, 0.1379], ["As", "4a", 0, 0.1643, 0.7022], ["As", "4a", 0, 0.4455, 0.8098]]}}, "values": {"formation_energy_eV_per_atom": -1.031, "energy_above_hull_meV_per_atom": 0, "cohesive_energy_eV_per_atom": 3.19, "band_gap_eV": 0.46, "gap_is_direct": true, "least_direct_gap_eV": 0.46, "density_g_per_cm3": 6.85, "volume_Å3_per_atom": 34.64, "magnetic_order": "none", "formation_energy_with_spin_orbit_eV_per_atom": -1.034, "band_gap_with_spin_orbit_eV": 0.41, "least_direct_gap_with_spin_orbit_eV": 0.41, "dimensions_of_bonding": 3, "is_polar": true, "nearest_neighbours_Å": {"Cd–As": 2.77, "Ra–As": 3.27}, "neighbours": {"Ra1": "5 As (1 at 3.27, 2 at 3.36 and 2 at 3.46 Å) and 2 Cd at 3.54 Å [1 more As at 4.14 Å]", "Ra2": "5 As (1 at 3.28, 2 at 3.38 and 2 at 3.49 Å) [distorted RaAs₅ square pyramid]", "Cd": "4 As (2 at 2.77, 1 at 2.92 and 1 at 3.01 Å) and 2 Ra at 3.54 Å [CdAs₄ tetrahedron, angles 104 to 115°]", "As1": "2 Cd at 2.77 Å (115° apart) and 4 Ra (1 at 3.27, 1 at 3.28 and 2 at 3.38 Å)", "As2": "2 Cd at 2.92 and 3.01 Å (128° apart) and 6 Ra (2 at 3.36, 2 at 3.46 and 2 at 3.49 Å)"}, "lowest_mixture_of_other_formulas": [{"formula": "Ra3Cd2As4", "space_group": "C2/m", "share_of_atoms": 0.482, "formation_energy_eV_per_atom": -0.956, "structure_is_by_analogy": true}, {"formula": "Ra5As4", "space_group": "Cmce", "share_of_atoms": 0.418, "formation_energy_eV_per_atom": -1.208, "structure_is_by_analogy": true}, {"formula": "RaCd13", "space_group": "Fm-3c", "share_of_atoms": 0.1, "formation_energy_eV_per_atom": -0.172, "structure_is_by_analogy": true}], "energy_above_that_mixture_meV_per_atom": -48}, "notes_on_the_results": {"notes": ["With a gap as narrow as this crystal's, r²SCAN+rVV10 can put the wrong valley lowest, as it does in Ge.", "Through its 5 As, Ra1 shares edges with 6 Ra and 4 Cd, and corners with 11 Ra (Ra–As–Ra 105 to 147°) and 2 Cd. Through its 5 As, Ra2 shares edges with 4 Ra and 3 Cd, and corners with 11 Ra (Ra–As–Ra 99 to 147°) and 4 Cd. Through its 4 As, Cd shares edges with 7 Ra, and corners with 6 Ra and 4 Cd (Cd–As–Cd 115 to 128°).", "Another structure of this formula, one built by analogy with a form of Ba₂ZnAs₂, in space group Ibam, lies 14 meV per atom above the crystal.", "The relaxed crystal is itself among the listed phases, one built by analogy with a form of Ba₂CdAs₂.", "No moments survive from a start with parallel spins.", "The band gap is direct, at Γ.", "In r²SCAN+rVV10, a gap as narrow as this crystal's is often half the real one, or less."]}, "run_times": {"relaxation_and_ground_state": ["The learned potential PET-MAD, first guess at the structure, which DFT may not use (10 atoms): 9 s on 4 vCPUs (Intel Xeon).", "r²SCAN+rVV10 single point, 3 runs (10 atoms): from 87 s (40 k-points) to 2.6 min (24 k-points, spin-polarised) on 4 vCPUs (Intel Xeon), summing to 6.0 min.", "r²SCAN+rVV10 single point (10 atoms, 192 k-points): 38 s on 16 vCPUs (Intel Xeon).", "r²SCAN+rVV10 relaxation (10 atoms, 48 k-points, 10 steps): 4.5 min on 16 vCPUs (Intel Xeon).", "r²SCAN+rVV10 single point with band energies (10 atoms, 80 k-points, bands at 102 k-points): 69 s on 16 vCPUs (Intel Xeon).", "r²SCAN+rVV10 single point with band energies (10 atoms, 80 k-points, bands at 4 k-points): 2.0 min on 4 vCPUs (Intel Xeon).", "r²SCAN+rVV10+SOC single point with band energies (10 atoms, 40 k-points, bands at 11 k-points): 2.4 min on 16 vCPUs (Intel Xeon).", "Together these used 2.9 vCPU-hours."]}}